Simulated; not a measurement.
{"formula": "La6N5S", "space_group": "C2/m", "property": "relaxed structure and formation energy", "method": {"name": "r²SCAN", "program": "dft", "known_error": "On compounds other than oxides and halides in our tests, it missed measured formation enthalpies by 0.06 eV per atom and volumes by 1.6% on average. Its competing phases and elements may have used any of our builds. Put on one zero, their energies agreed within 0.13 meV per atom in nine of ten, but about one magnetic run in fifty ended in another state."}, "notes": ["A learned potential took the relaxation's first steps, and DFT finished it. No distortion of lower symmetry was looked for, except any that an order of spins or orbitals brings, so the crystal may be unstable against one.", "The hull is built from a list of measured and predicted phases of these elements, in the same method. Most of those were relaxed by a learned potential and then loosely by DFT, which in a few left the potential's cell as it was.", "The states at the Fermi level are averaged over about 0.1 eV.", "A label such as La1 counts that element's sites, in the structure's order.", "The formation energy is relative to double hcp La, N₂ molecules and orthorhombic S₈.", "Our list of phases has no other structure of this formula, so none was compared."], "structure": {"cell": {"a": 6.633, "b": 11.487, "c": 6.606, "beta": 109.63}, "sites": [["La", "4i", 0.2347, 0, 0.7707], ["La", "8j", 0.2334, 0.1795, 0.2451], ["N", "2a", 0, 0, 0], ["N", "4g", 0, 0.332, 0], ["N", "4h", 0, 0.169, 0.5], ["S", "2d", 0, 0.5, 0.5]], "relaxed_in": "r²SCAN", "before_relaxation": {"source": "a calculated one from the Alexandria database", "space_group": "C2/m", "cell": {"a": 6.633, "b": 11.489, "c": 6.61, "beta": 109.62}, "sites": [["La", "4i", 0.2354, 0, 0.7705], ["La", "8j", 0.2337, 0.1792, 0.2453], ["N", "2a", 0, 0, 0], ["N", "4g", 0, 0.3327, 0], ["N", "4h", 0, 0.1697, 0.5], ["S", "2d", 0, 0.5, 0.5]]}}, "values": {"formation_energy_eV_per_atom": -1.661, "energy_above_hull_meV_per_atom": 33, "cohesive_energy_eV_per_atom": 5.87, "band_gap_eV": 0.0, "states_at_fermi_level_per_eV_per_atom": 0.18, "unenhanced_sommerfeld_coefficient_mJ_per_K2_per_mol_of_atoms": 0.42, "density_g_per_cm3": 6.55, "volume_Å3_per_atom": 19.75, "magnetic_order": "none", "dimensions_of_bonding": 3, "is_polar": false, "nearest_neighbours_Å": {"La–N": 2.51, "La–S": 2.87}, "neighbours": {"La1": "5 N (1 at 2.51, 2 at 2.71 and 2 at 2.74 Å), 1 S at 2.90 Å and 12 La at 3.69 to 4.12 Å [LaN₅S octahedron, angles 86 to 95°]", "La2": "5 N at 2.53 to 2.77 Å, 1 S at 2.87 Å and 12 La at 3.65 to 4.13 Å [LaN₅S octahedron, angles 85 to 95°]", "N1": "6 La (2 at 2.51 and 4 at 2.75 Å)", "N2": "6 La (2 at 2.53, 2 at 2.71 and 2 at 2.77 Å)", "N3": "6 La (2 at 2.64, 2 at 2.65 and 2 at 2.74 Å)", "S": "6 La (4 at 2.87 and 2 at 2.90 Å)"}, "lowest_mixture_of_other_formulas": [{"formula": "La4N3S", "space_group": "R-3m", "share_of_atoms": 0.667, "formation_energy_eV_per_atom": -1.776, "structure_is_by_analogy": true}, {"formula": "LaN", "space_group": "I4mm", "share_of_atoms": 0.333, "formation_energy_eV_per_atom": -1.531, "structure_is_from": "our own calculations"}], "energy_above_that_mixture_meV_per_atom": 33}, "notes_on_the_results": {"notes": ["Through its 5 N and 1 S, each La shares edges with 12 La, and corners with 6 La (La–N/S–La 173 to 180°).", "The LaN in the mixture lies 12 meV per atom below a measured form, which is in space group Fm-3m (COD 1537959).", "The relaxed crystal is itself among the listed phases, one from Alexandria.", "No lower state came from starting with parallel spins.", "Its Fermi level lies about 0.8 eV above a gap of about 0.3 eV, with 1 electron between them for every 12 atoms."]}, "run_times": {"relaxation_and_ground_state": ["The learned potential PET-MAD, first guess at the structure, which DFT may not use (12 atoms): 13 s on 4 vCPUs (AMD EPYC).", "r²SCAN single point, 2 runs (12 atoms): 14 s (135 k-points, light settings) and 23 s (36 k-points, spin-polarised) on 4 vCPUs (AMD EPYC).", "r²SCAN single point, 3 runs (12 atoms): from 11 s (135 k-points, spin-polarised, light settings) to 16 s (448 k-points) on 16 vCPUs (AMD EPYC), summing to 38 s.", "r²SCAN relaxation (12 atoms, 192 k-points, 6 steps): 14 s on 16 vCPUs (AMD EPYC).", "r²SCAN single point with band energies (12 atoms, 192 k-points, bands at 282 k-points): 26 s on 16 vCPUs (AMD EPYC).", "Together these used 24 vCPU-minutes."]}}